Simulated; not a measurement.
{"film": "amorphous In–Ga–Zn oxide (In:Ga:Zn = 2:3:1)", "defect": "an oxygen vacancy", "series": "Oxygen vacancies in amorphous In–Ga–Zn oxide (In:Ga:Zn = 2:3:1), from site to site", "method": "Plane-wave PAW DFT in our DFT code, at the one k-point (¼, ¼, ¼) and at the film's own fixed lattice. r²SCAN found the structures, with the middle of a smooth cutoff at 330 eV in the searches and then at 540 eV. HSE06, DD-PBE0 and HISS are single points at those structures, at 510 eV. DD-PBE0 has 1/ε∞ = 0.282 of exact exchange, by the film's calculated ε∞, and HISS is a double range-separated hybrid. An even number of electrons was relaxed without spin, and then tested for a lower magnetic state in r²SCAN, but in the hybrids only at saddles with a narrow gap. \"HSE06, relaxed\" is no single point, but has each structure converged again in HSE06. At each charge DFT relaxed starting structures about the site, and for a full shell that stayed there a learned potential proposed more. The lowest form at the site was taken, which needn't be the lowest in the cell. Where hops were searched, it then settled, step by step, into any lower minimum that it reaches with its electrons kept, either over less than 0.2 eV or, if that minimum is no hop away, by a way no higher than its lowest hop. Values are for the settled form unless they say otherwise. A vacancy lies at that O site of the perfect film which is left over when all O are matched to those by the least movement, so it can move while trapped electrons stay on some of the same metals. An ionised one often settles at another site, and its main level then includes that move. Annealing, which wasn't done, would let an ionised one find lower sites and the glass close up further about it, and so raise its levels. A formation energy has the Fermi level at the conduction edge, counts O from ½O₂ and H from ½H₂ at rest, and has Kumagai and Oba's correction for a charge's images. A level (q/q′) is the Fermi level at which those charges tie. Levels are counted from the same method's conduction edge in the perfect cell, with its atoms at rest, so a negative one is in the gap and a positive one in the band. That edge is at Γ, from a 2×2×2 mesh. Electrons that spread over more than a quarter of the atoms are the band's, and give no value. Atoms' shares and charges, lengths and harmonic wavenumbers are r²SCAN's. A free energy adds the ideal gas and three modes for each atom that comes or goes, and no other change in the film's vibrations or edges. To see whether the glass itself had relaxed, each full shell's form was undone, with any missing O put back in the best of up to 25 holes. A form one hop away wasn't, and may include such a gain. It's the end of one of the lowest few hops, and others may end lower. In, Ga and Zn count as bonded to O within 2.65, 2.35 and 2.5 Å, and to H within 2.45, 2.2 and 2.25. A bond to O is broken or made if it passes that by 0.15 Å on both sides. Coordinates are in Å from the O, the vacant site, the H or the middle of two H.", "film's_making": "The film is modelled by 8 cubic, periodic and stoichiometric cells of 174 atoms, with no surface and no hydrogen of their own. A learned potential cooled each from a melt, at 10 K/ps from 1,900 to 700 K, at no pressure. r²SCAN relaxed the cells to zero pressure, though a cube keeps a shear stress of about 1 GPa, and aged them: it put a vacancy (neutral, and +2) or a proton at each O, or a hydride beside each metal atom, relaxed, undid that and relaxed again, and kept any form that was over 0.04 eV lower with no O–O or metal–metal bond. A wider search can still find lower ones. A sputtered or ALD film isn't made so, and its structure may differ.", "known_errors": "At 34 sites r²SCAN's search was repeated with twice the effort and another seed. Of their 60 forms, 49 kept their energy within 0.05 eV. Seven came out lower, by up to 0.4 eV (about 30% of r²SCAN's gap), and four higher, by up to 0.75. Forms in five compositions were relaxed again in cells eight times as large, in r²SCAN at the lower cutoff and with no new search. Some bare vacancies then gave their electrons to the band, and fell by 0.4 to 1.5 eV (30% of r²SCAN's gap or more), so the small cell can hold forms that a film wouldn't. They were all three neutral ones whose filled level lay within 0.3 eV of the conduction edge, three of 13 from there to 0.7, and seven of nine at +1 within 0.6, but none of 13 deeper forms. With electrons kept at the defect, 39 levels moved by 0.05 eV (root mean square; 4% of that gap), and 81 formation energies by 0.06, but 20 others, in which more than five atoms move over 0.5 Å, by 0.18 (15%). At the same structures, 16 r²SCAN levels differed in VASP by 0.04 eV, and 40 formation energies by 0.07 (root mean squares; 3 and 5% of the gap). From each method's conduction edge, 29 levels lay on average 0.57 eV higher in r²SCAN than in the RPA with G₀W₀'s edge, and 0.40 higher in HSE06 (19 and 14% of G₀W₀'s gap). DD-PBE0's and HISS's differed from the RPA's by 2 and 5% of it (root mean squares), though their gaps are 17% wider. Where the ionised vacancy barely stays at its site, how far it settles depends on the search. ", "lab_check": "We found no measured thermodynamic level or formation energy of this defect in an amorphous film, so those and their trends with composition are unchecked. In crystalline ZnO, each method makes the vacancy deep, with no stable +1 charge, as is observed. Its filled level's depth there was 32% (1.0 eV) less than its absorption peak's energy in HSE06, which misses our bar of 0.8 eV, and 9 to 11% less in DD-PBE0 and HISS. With no bar set, 53 neutral vacancies' filled levels in amorphous InGaZnO₄ were compared with the mean optical depths of states in two sorts of transistor, which were put down to vacancies only by comparison with DFT. On average HSE06's were 17 and 31% too shallow, DD-PBE0's 36 and 13% too deep, and HISS's within 15%. HSE06's gap of amorphous InGaZnO₄ is 21% under measured ones, and DD-PBE0's and HISS's are 8 to 9% over.", "cell": {"atoms": "In24 Ga36 Zn12 O102", "side_Å": 12.95, "film's_density_g/cm³": 5.81}, "site": "cell 3, site 101 (Ga2Zn), an O that was chosen at random, apart from its cell's others", "that_O_in_the_perfect_film": {"its_metals_(and_how_many_O_each_has)": "Ga at 1.85 Å (4 O), Ga at 1.88 Å (4 O), Zn at 2.11 Å (5 O)", "Bader_charge_e": -1.3, "electron's_potential_energy_over_the_mean_at_O_eV": -0.13, "atoms_within_3.5_Å_xyz": "O 0.00 0.00 0.00; Ga 0.02 0.06 1.85; Ga 1.55 -0.34 -1.00; Zn -1.56 -1.03 -0.98; Zn -1.58 2.19 -0.49; O 0.67 -1.69 2.11; O -0.88 -0.23 -2.69; O -2.83 0.30 0.12; O -0.39 -2.86 -0.69; O 2.77 -1.14 0.21; O 0.13 2.90 -0.89; O 2.13 1.20 -1.91; O 1.11 1.24 2.71; Ga -0.27 -2.98 1.14; O -1.48 0.12 2.87; O 1.58 -1.57 -2.41"}, "cell's_gap_eV": {"r²SCAN": 1.6, "HSE06": 2.73, "DD-PBE0": 3.75, "HISS": 3.66, "HSE06, relaxed": 2.84}, "calculated_static_permittivity_in_the_correction": 12.9, "charges": [{"charge": "+2", "starting_structures": "28, of which 4 went to another place or bonding", "film's_change": {"furthest_move": "O by 1.47 Å", "move_over_0.5_Å": "9 O, 1 Ga and 1 In", "bonds_broken": "3 In–O, 3 Ga–O and 2 Zn–O", "bonds_made": "2 In–O, 5 Ga–O and 2 Zn–O"}, "atoms_within_3.5_Å_xyz": "O -1.61 0.11 0.67; Ga -0.25 0.13 1.98; Zn -1.50 -1.20 -0.98; O 0.62 -1.50 1.70; O -0.73 -0.32 -2.55; Zn -1.55 2.21 -0.35; O 0.60 1.73 2.05; O 0.20 2.79 -0.84; O -0.36 -2.83 -0.74; Ga 2.68 -0.59 -1.61; O 2.23 1.12 -1.99; Ga -0.28 -3.03 1.09; O 2.99 -1.39 0.00; Ga 2.46 -1.68 1.75", "formation_energy_eV": {"r²SCAN": 2.64, "HSE06": 2.76, "DD-PBE0": 3.59, "HISS": 3.51, "HSE06, relaxed": 2.89}, "of_which_the_images'_correction_in_r²SCAN_eV": 0.34}, {"charge": "+1", "starting_structures": "5, of which 3 gave electrons to the conduction band", "trapped_electrons": {"of_the_highest_filled_level": "Ga with 3 O has 33% (and gains 0.47 e)"}, "film's_change": {"furthest_move": "O by 1.30 Å", "move_over_0.5_Å": "3 O, 1 In and 1 Zn", "bonds_broken": "1 In–O and 1 Ga–O", "bonds_made": "1 In–O, 1 Ga–O and 1 Zn–O"}, "trapped_electrons'_Kohn–Sham_level_eV": {"r²SCAN": -0.35, "HSE06": -0.76, "DD-PBE0": -1.62, "HISS": -1.25, "HSE06, relaxed": -0.97}, "formation_energy_eV": {"r²SCAN": 4.02, "HSE06": 4.02, "DD-PBE0": 4.49, "HISS": 4.64, "HSE06, relaxed": 4.11}, "of_which_the_images'_correction_in_r²SCAN_eV": 0.14}, {"charge": "0", "starting_structures": "34, of which 9 gave electrons to the conduction band", "trapped_electrons": {"of_the_highest_filled_level": "Ga with 3 O has 21% (and gains 0.62 e), Ga with 3 O has 19% (and gains 0.57 e)", "closest_of_those_metals": "Ga–Ga at 2.47 Å, against 3.26 in the perfect film"}, "film's_change": {"furthest_move": "O by 1.27 Å", "move_over_0.5_Å": "3 O, 2 Ga, 1 In and 1 Zn", "bonds_broken": "1 In–O and 2 Ga–O", "bonds_made": "1 In–O, 1 Ga–O and 1 Zn–O"}, "atoms_within_3.5_Å_xyz": "Ga 0.24 0.22 0.87; O -1.67 0.07 0.58; Ga 1.70 -0.37 -1.03; Zn -1.55 -1.19 -1.03; O 0.63 -1.47 1.85; O 0.54 1.70 1.95; O -0.77 -0.28 -2.59; O -0.34 -2.81 -0.71; Zn -1.54 2.44 -0.45; O 0.25 2.83 -0.85; Ga -0.24 -2.96 1.14; O 2.95 -1.27 0.12; O 2.25 1.14 -2.09; Ga -2.53 -0.02 2.25; O 1.72 -1.64 -2.46", "trapped_electrons'_Kohn–Sham_level_eV": {"r²SCAN": -1.28, "HSE06": -1.98, "DD-PBE0": -2.92, "HISS": -2.67, "HSE06, relaxed": -2.01}, "formation_energy_eV": {"r²SCAN": 3.7, "HSE06": 3.43, "DD-PBE0": 3.46, "HISS": 3.64, "HSE06, relaxed": 3.45}}], "level_(+2/0)_from_the_conduction_edge_eV": {"r²SCAN": 0.53, "HSE06": 0.33, "DD-PBE0": -0.07, "HISS": 0.07, "HSE06, relaxed": 0.28}, "stable_charge_at_the_conduction_edge,_before_any_hop": {"r²SCAN": "+2", "HSE06": "+2", "DD-PBE0": "0", "HISS": "+2", "HSE06, relaxed": "+2"}, "those_methods_agree_on_it": false, "levels_with_every_charge_at_the_chosen_site_eV": {"(+2/+1)": {"r²SCAN": 1.38, "HSE06": 1.26, "DD-PBE0": 0.89, "HISS": 1.13, "HSE06, relaxed": 1.21}, "(+1/0)": {"r²SCAN": -0.31, "HSE06": -0.59, "DD-PBE0": -1.03, "HISS": -1.0, "HSE06, relaxed": -0.65}}, "correlation_energy_U_there,_the_second_electron's_level_less_the_first's_eV": {"r²SCAN": -1.69, "HSE06": -1.85, "DD-PBE0": -1.92, "HISS": -2.13, "HSE06, relaxed": -1.86}, "notes": ["At charge +2, it settled further once its search was pooled with another in this cell.", "At charge +2, the film doesn't go back once the defect is undone, but in r²SCAN stays 0.14 eV over where it began.", "At charge +1, in r²SCAN, the highest filled level lies over the conduction edge or within 0.6 eV of it, so in a larger cell the band may take its electrons.", "At charge 0, the film doesn't go back once the defect is undone, but in r²SCAN stays 0.12 eV over where it began."], "note_on_the_runs": "A run of rough relaxations has up to four, with the time of all and the steps of the longest.", "run_times": ["rough r²SCAN relaxations of a search, in our DFT code, 31 runs (173 to 174 atoms): 38 to 594 s each on 8 vCPUs (AMD EPYC).", "relaxations with a learned potential, and not DFT, 2 runs (173 atoms): 3 to 8 s each on one shared H100.", "rough r²SCAN relaxations of a search, in our DFT code, 12 runs (173 to 174 atoms): 173 to 1,516 s each on 4 vCPUs (AMD EPYC, AMD EPYC 9755, Intel Xeon).", "r²SCAN relaxation and single point, in our DFT code, 6 runs (173 to 174 atoms): 174 to 343 s each on 8 vCPUs (AMD EPYC, Intel Xeon).", "single points in HSE06, DD-PBE0, HISS, with the search for lower states, in our DFT code, 4 runs (173 to 174 atoms): 43 to 110 s each on one H100.", "HSE06 relaxation and single point, in our DFT code, 4 runs (173 to 174 atoms): 22 to 58 s each on one H100.", "the molecule O₂ in each method, in our DFT code (2 atoms): 42 s on one H200.", "r²SCAN force constants by finite differences, in our DFT code (174 atoms): 210 s on 8 vCPUs (AMD EPYC).", "single points in r²SCAN, HSE06, DD-PBE0, HISS, with the search for lower states, in our DFT code (174 atoms): 139 s on one H100.", "single points in HSE06, with the search for lower states, in our DFT code (174 atoms): 41 s on one H100."]}